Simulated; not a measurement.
{"formula": "YSbO4", "space_group": "I4_1/a", "property": "orbital make-up of the electronic states", "method": {"name": "r²SCAN, with Löwdin's projections of the states", "program": "our DFT code", "known_error": "In our tests on 61 crystals, our DFT code and VASP agreed within 0.05 eV on a centre and 1 point on a share nine times in ten, but another choice of orbitals often changes a share by 10 to 60% of itself, and typically moves a centre by 0.1 eV, or by 0.3 for an early metal's d and 0.7 for a metal's p."}, "notes": ["Our DFT code projects the states on free atoms' orbitals, made orthogonal by Löwdin's method, and our own script averages over energy, so counts and shares are approximate.", "A shell's centre is the mean energy of the middle 80% of its filled states, over all its element's atoms, and its marks are the means around their 10% and 90% points. Its count includes its share of the bonds, so a formally empty shell has one too.", "What a shell has below the lowest energy that is counted, as in the 2s bands of N, O and F, is left out, so its count can be short.", "Energies are from the valence-band top, and states are counted down to −12 eV, or −17 for Sb 5s. A shell may have gaps between its marks, so its centre is a mean and needn't be a level. Weight in a distant band can pull a mark far out, and the centre too.", "The shares of the highest filled and the lowest empty state are means over any states that are degenerate with them. Those within 0.3 eV can differ, since a flatter band nearby can outweigh that state.", "The rest of the states lies in shells that aren't named, such as most elements' outer s, or in no orbital, as between the atoms. At the lowest empty state it is so large that the named shells are a poor description. Most metals' empty p shells aren't projected on, so their neighbours' counts and shares take in part of that weight.", "The d shell of Y is wide enough to take in part of the neighbours' states, so its weight in the filled states can be too high.", "These states are calculated without spin–orbit coupling, which would split Sb 5p.", "The remaining notes are on the crystal's structure and ground state.", "The gap in r²SCAN is typically 20 to 30% too narrow, by our tests."], "caution": "The crystal's structure or ground state is in some doubt; see the notes after the results.", "values": {"filled_shells": {"Y 4d": {"electrons_per_atom": 1.1, "centre_eV": -2.54, "lower_mark_eV": -5.0, "upper_mark_eV": -0.9}, "Sb 5s": {"electrons_per_atom": 0.7, "centre_eV": -7.11, "lower_mark_eV": -7.5, "upper_mark_eV": -6.4}, "Sb 5p": {"electrons_per_atom": 1.1, "centre_eV": -3.9, "lower_mark_eV": -4.6, "upper_mark_eV": -2.6}, "O 2p": {"electrons_per_atom": 5.0, "centre_eV": -1.93, "lower_mark_eV": -4.7, "upper_mark_eV": -0.3}}, "shares_within_0.3_eV_of_the_valence_band_top_percent": {"O 2p": 97, "Y 4d": 1, "the rest": 2}, "shares_within_0.3_eV_of_the_conduction_band_bottom_percent": {"Sb 5s": 31, "O 2p": 31, "Y 4d": 1, "the rest": 38}, "shares_of_the_highest_filled_state_percent": {"O 2p": 98, "Sb 5p": 1, "the rest": 1}, "shares_of_the_lowest_empty_state_percent": {"Sb 5s": 30, "O 2p": 27, "the rest": 42}}, "structure": {"origin_choice": 2, "cell": {"a": 5.212, "c": 11.11}, "sites": [["Y", "4a", 0, 0.25, 0.125], ["Sb", "4b", 0, 0.25, 0.625], ["O", "16f", 0.1805, 0.0034, 0.2864]], "relaxed_in": "r²SCAN", "starting_structure": "a calculated one from the Alexandria database"}, "ground_state": {"method": "r²SCAN", "program": "our DFT code", "energy_above_hull_meV_per_atom": 55, "magnetic_order": "none"}, "notes_on_the_results": {"notes": ["The remaining notes are on the crystal's structure and ground state.", "The crystal lies 55 meV per atom above another structure of this formula, one from the Materials Project in space group P-1."]}, "run_times": {"this_property": ["Our DFT code, r²SCAN single point with density of states (12 atoms, 6×6×6 k-mesh, 12×12×12 k-mesh for the density of states): 22 s on 16 vCPUs (Intel Xeon)."]}}